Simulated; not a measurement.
{"material": "amorphous SiO₂/largely crystalline HfO₂ with an oxide layer of 75% Sr and 25% La", "family": "dipole layers between amorphous silica and largely crystalline hafnia", "design": {"dopant": "La", "codopant": "Sr", "share": 75}, "added_cations_1e14_per_cm2": {"La": 1.81, "Sr": 5.44}, "method": "Learned potentials made this structure. NEP89 quenched the two films, and PET-MAD relaxed them, and then, with every mass set to 25 u, melted the middle of the stack at 5000 K, held it at 3200 K for 4.5 ps, cooled it to 1400 K in 9 ps and then to 100 K, and relaxed it. r²SCAN at 500 eV (PAW, Γ point, dipole correction) then relaxed it for up to 12 steps, towards 0.12 eV/Å. Atoms tagged 0 stayed where the potentials put them, and those tagged 2 moved as one body. The undoped stacks' and crystalline oxides' values were calculated beforehand in the DFT code, with the same PAW files. A threshold shift is the vacuum step of a blank, which is the same stack with a layer of HfO₂, less this stack's.", "check_against_measurements": "This method missed its check: for six elements, differences between mean shifts were 0.32 V off, where 0.25 was allowed and predicting no change gives 0.44. That supports a large change's direction, and not its size. The other quantities are unchecked. Measured with Sr alone, in other stacks: the most negative of five caps of unknown dose (Kirsch et al., Applied Physics Letters, 2008), whose shifts were 0.25 to 0.6 V in size (Sivasubramani et al., VLSI Symposium 2007).", "limits": "There is no silicon channel, gate metal or fixed charge, and the layer was put at the interface by hand. The potentials have no explicit long-range electrostatics. PET-MAD's energies favour large dipoles more than r²SCAN's do, so it probably exaggerates differences between layers. The slab's free faces can set its gap. The melt's height is fixed by an assumed volume for each oxide, which the added thickness mostly repeats.", "note": "This is one small glass. Its step scatters from glass to glass by 0.6 to 1.2 V, depending on the layer, so only the mean of many is a prediction. A state's shares are as the DFT code divides it among the atoms, and another division would give other shares.", "zero_of_the_shifts": "The blank only adds HfO₂ to HfO₂, which should shift nothing, yet its vacuum step lies 0.26 ± 0.05 V from that of the stack with no layer, for an unknown cause. So the zero of these shifts is unsure by about that much, and those from the blank were mostly more negative than the measured ones.", "threshold_shift_of_all_cells_V": {"mean": -1.017, "standard_error": 0.077, "cells": 128, "mean_from_the_stack_with_no_layer": -0.752}, "r2SCAN": {"vacuum_step_hafnia_less_silica_eV": -2.48, "slab_gap_eV": 2.701, "highest_filled_state_shares": {"O": 0.94, "Si": 0.05, "Hf": 0.0, "La": 0.0, "Sr": 0.01}, "lowest_empty_state_shares": {"O": 0.39, "Si": 0.0, "Hf": 0.61, "La": 0.0, "Sr": 0.0}, "threshold_shift_V": 0.481, "largest_force_left_eV_per_angstrom": 0.293, "dopants": {"La": {"effective_coordination_number": 4.78, "oxygen_bond_angstrom": 2.418, "share_of_its_oxygens_on_Si": 0.83, "share_of_its_oxygens_on_Hf": 0.25}, "Sr": {"effective_coordination_number": 5.17, "oxygen_bond_angstrom": 2.568, "share_of_its_oxygens_on_Si": 0.66, "share_of_its_oxygens_on_Hf": 0.41}}, "Si_O_Si_bridges": 39, "oxygens_on_one_Si": 18, "O_O_bonds": 0}, "HSE06_on_that_structure": {"vacuum_step_hafnia_less_silica_eV": -2.698, "slab_gap_eV": 3.681}, "structure_from_the_learned_potentials": {"cell_angstrom": [10.5, 10.5, 29.0], "elements": "O O O O Si O O Si O O O Si O O Si O O Si O O O O O O O O O O Si O Si O Si O O Si O Si O O O O Si O Si O O Si O O Si Si Si O O Si O O O O O Si Si O Si Si O Si Si Si O O O O O O O O O O O Hf Hf O Hf Hf O O O O O O O O O O O O O Hf O Hf O Hf O O O Hf O O O O Hf O O O O O Hf O Hf O Hf Hf Hf Hf Hf Hf Hf Hf O O O Hf Hf O O Hf O O O Hf O Hf La O O O O Sr Sr O Sr O Sr Sr O La Sr O O", "tags": "10111101010011110011001101001001100010001001010101010111000000010100100111211111222121211122212122222212121112221111221211211111212212222222111211111111111111111", "positions_angstrom": [[9.808, 2.44, 12.021], [8.316, 8.392, 5.391], [4.994, 6.179, 11.754], [4.39, 9.085, 9.833], [2.276, 4.347, 12.47], [8.42, 4.208, 15.057], [6.318, 6.711, 5.213], [7.128, 8.178, 15.026], [1.421, 1.264, 5.467], [7.174, 6.52, 14.805], [6.534, 1.057, 5.892], [5.37, 5.598, 5.904], [6.381, 0.292, 10.329], [4.485, 5.15, 9.484], [9.193, 10.1, 13.496], [9.1, 5.679, 13.11], [9.181, 1.003, 5.533], [1.27, 0.757, 8.764], [6.478, 8.527, 11.831], [3.824, 1.046, 10.33], [0.269, 9.429, 5.667], [5.67, 9.144, 5.699], [0.105, 9.353, 13.175], [2.925, 7.319, 8.948], [2.613, 5.385, 7.508], [9.581, 6.676, 15.722], [7.86, 4.992, 8.069], [8.038, 2.604, 7.249], [4.847, 4.735, 11.065], [3.978, 0.631, 5.667], [2.709, 4.539, 6.123], [9.122, 6.095, 10.052], [2.826, 8.649, 9.9], [3.137, 3.019, 6.42], [5.168, 0.045, 7.965], [8.206, 8.943, 8.292], [1.62, 9.752, 9.441], [0.126, 0.5, 6.05], [1.202, 4.577, 5.531], [2.591, 0.856, 7.837], [1.136, 4.08, 11.301], [9.595, 8.329, 7.713], [6.825, 8.054, 5.974], [6.322, 4.076, 11.129], [2.78, 1.459, 6.336], [0.948, 1.74, 10.004], [8.992, 4.563, 5.729], [8.709, 5.804, 14.676], [10.44, 6.802, 5.739], [3.658, 3.888, 11.734], [10.389, 5.257, 6.212], [3.46, 3.207, 14.887], [3.793, 6.082, 8.348], [9.376, 0.829, 14.526], [9.525, 3.54, 9.687], [7.272, 9.711, 11.16], [3.939, 5.173, 5.236], [8.042, 10.459, 7.726], [7.034, 8.044, 7.603], [0.086, 0.824, 7.662], [4.993, 6.322, 7.305], [9.786, 8.22, 6.098], [7.77, 4.099, 6.719], [8.152, 8.924, 9.894], [9.235, 4.966, 8.938], [4.897, 0.141, 9.616], [6.305, 4.276, 6.061], [5.329, 0.082, 6.342], [0.107, 2.946, 10.741], [7.97, 1.132, 6.614], [10.423, 5.112, 7.846], [2.427, 8.333, 11.421], [9.976, 8.779, 17.756], [4.474, 5.146, 17.957], [5.566, 7.002, 23.733], [9.496, 10.429, 20.184], [4.769, 6.987, 20.04], [6.691, 0.308, 19.188], [1.304, 0.317, 19.224], [9.236, 1.305, 17.782], [8.329, 1.75, 21.971], [1.609, 8.747, 23.359], [4.195, 10.498, 22.26], [6.525, 3.338, 18.924], [9.443, 3.5, 22.26], [0.263, 8.915, 19.582], [5.607, 5.245, 21.777], [9.724, 5.282, 17.915], [4.587, 8.758, 18.093], [7.624, 8.531, 18.985], [8.008, 6.996, 23.786], [2.757, 10.498, 23.784], [3.08, 5.249, 21.972], [7.063, 5.994, 18.357], [0.316, 7.0, 23.731], [1.125, 3.105, 18.772], [5.566, 3.498, 23.735], [0.359, 8.746, 21.774], [2.757, 3.498, 23.787], [1.608, 5.248, 23.359], [8.008, 10.497, 23.784], [6.861, 8.747, 23.361], [2.127, 8.397, 18.969], [1.609, 1.746, 23.36], [3.921, 1.742, 18.346], [0.357, 5.249, 21.773], [2.864, 10.277, 16.578], [5.486, 1.84, 19.641], [4.384, 10.414, 20.174], [3.08, 1.749, 21.971], [8.331, 8.747, 21.97], [8.328, 5.249, 21.969], [10.263, 1.693, 19.472], [2.629, 3.32, 16.328], [9.892, 7.005, 19.922], [6.336, 0.306, 16.447], [8.008, 3.5, 23.787], [5.607, 1.74, 21.778], [3.355, 6.997, 18.044], [0.356, 1.739, 21.775], [5.763, 5.134, 19.571], [4.245, 3.595, 20.14], [6.86, 1.746, 23.362], [5.816, 8.829, 19.678], [8.734, 7.049, 17.806], [0.226, 5.037, 19.517], [2.994, 3.631, 18.274], [4.481, 10.376, 15.411], [4.194, 3.499, 22.264], [7.82, 10.253, 17.599], [2.757, 6.998, 23.785], [5.608, 8.746, 21.777], [9.539, 3.476, 20.186], [9.445, 10.499, 22.258], [6.86, 5.248, 23.362], [3.08, 8.748, 21.97], [0.317, 3.5, 23.729], [4.195, 7.0, 22.261], [5.567, 10.499, 23.733], [0.316, 10.498, 23.731], [2.102, 5.5, 18.874], [3.089, 10.271, 18.521], [5.601, 8.639, 14.833], [9.445, 6.999, 22.258], [7.985, 3.548, 12.588], [2.823, 7.206, 16.257], [8.23, 8.916, 14.132], [4.561, 4.348, 14.75], [3.346, 9.602, 13.947], [10.249, 2.615, 15.857], [0.182, 7.096, 11.777], [8.351, 10.494, 12.101], [6.736, 6.793, 10.164], [4.144, 1.727, 14.756], [2.307, 0.38, 12.174], [6.314, 4.428, 16.36], [7.628, 8.394, 16.557], [4.002, 7.454, 13.309], [0.97, 8.609, 15.577], [2.135, 5.873, 12.915], [2.199, 3.276, 13.744]]}, "structure_after_r2SCAN": {"cell_angstrom": [10.5, 10.5, 29.0], "elements": "O O O O Si O O Si O O O Si O O Si O O Si O O O O O O O O O O Si O Si O Si O O Si O Si O O O O Si O Si O O Si O O Si Si Si O O Si O O O O O Si Si O Si Si O Si Si Si O O O O O O O O O O O Hf Hf O Hf Hf O O O O O O O O O O O O O Hf O Hf O Hf O O O Hf O O O O Hf O O O O O Hf O Hf O Hf Hf Hf Hf Hf Hf Hf Hf O O O Hf Hf O O Hf O O O Hf O Hf La O O O O Sr Sr O Sr O Sr Sr O La Sr O O", "tags": "10111101010011110011001101001001100010001001010101010111000000010100100111211111222121211122212122222212121112221111221211211111212212222222111211111111111111111", "positions_angstrom": [[9.989, 2.393, 11.971], [8.316, 8.392, 5.391], [4.818, 6.2, 11.767], [4.272, 9.195, 9.943], [2.103, 4.353, 12.299], [7.78, 4.297, 14.654], [6.318, 6.711, 5.213], [6.782, 8.381, 14.647], [1.421, 1.264, 5.467], [6.784, 6.811, 14.144], [6.534, 1.057, 5.892], [5.37, 5.598, 5.904], [6.276, 0.368, 10.274], [4.439, 5.134, 9.48], [8.889, 10.527, 13.453], [8.794, 5.744, 12.768], [9.181, 1.003, 5.533], [1.27, 0.757, 8.764], [6.572, 8.675, 11.94], [3.744, 1.17, 10.283], [0.269, 9.429, 5.667], [5.67, 9.144, 5.699], [-0.149, 9.874, 13.284], [2.951, 7.357, 8.916], [2.613, 5.385, 7.508], [8.992, 6.614, 15.42], [7.86, 4.992, 8.069], [8.038, 2.604, 7.249], [4.743, 4.759, 11.052], [3.978, 0.631, 5.667], [2.709, 4.539, 6.123], [9.211, 6.155, 9.972], [2.76, 8.632, 9.913], [3.137, 3.019, 6.42], [5.168, 0.045, 7.965], [8.206, 8.943, 8.292], [1.572, 9.784, 9.494], [0.126, 0.5, 6.05], [1.202, 4.577, 5.531], [2.591, 0.856, 7.837], [1.043, 4.249, 11.045], [9.595, 8.329, 7.713], [6.825, 8.054, 5.974], [6.205, 4.089, 11.204], [2.78, 1.459, 6.336], [0.968, 1.83, 9.916], [8.992, 4.563, 5.729], [8.157, 5.861, 14.236], [10.44, 6.802, 5.739], [3.525, 3.914, 11.672], [10.389, 5.257, 6.212], [2.99, 3.168, 14.685], [3.793, 6.082, 8.348], [8.716, 1.43, 14.252], [9.383, 3.527, 9.706], [7.202, 9.825, 11.072], [3.939, 5.173, 5.236], [8.042, 10.459, 7.726], [7.034, 8.044, 7.603], [0.086, 0.824, 7.662], [4.993, 6.322, 7.305], [9.786, 8.22, 6.098], [7.77, 4.099, 6.719], [8.128, 8.99, 9.908], [9.235, 4.966, 8.938], [4.784, 0.218, 9.582], [6.305, 4.276, 6.061], [5.329, 0.082, 6.342], [0.094, 2.995, 10.638], [7.97, 1.132, 6.614], [10.423, 5.112, 7.846], [2.262, 8.233, 11.383], [9.328, 8.693, 17.432], [3.91, 4.941, 17.61], [4.933, 6.813, 23.356], [8.865, 10.243, 19.8], [4.167, 6.796, 19.647], [6.16, 0.076, 19.013], [0.719, 0.119, 18.978], [8.691, 1.198, 17.474], [7.696, 1.562, 21.594], [0.976, 8.558, 22.982], [3.562, 10.31, 21.883], [5.965, 3.132, 18.614], [8.809, 3.312, 21.883], [-0.336, 8.734, 19.215], [4.974, 5.056, 21.4], [9.173, 5.048, 17.489], [4.001, 8.621, 17.724], [7.013, 8.262, 18.674], [7.375, 6.808, 23.408], [2.123, 10.309, 23.407], [2.447, 5.06, 21.595], [6.503, 5.742, 17.933], [-0.318, 6.811, 23.354], [0.537, 2.939, 18.419], [4.933, 3.309, 23.358], [-0.275, 8.558, 21.397], [2.123, 3.309, 23.41], [0.975, 5.059, 22.982], [7.374, 10.309, 23.407], [6.228, 8.558, 22.984], [1.5, 8.207, 18.511], [0.976, 1.557, 22.983], [3.355, 1.568, 17.99], [-0.276, 5.06, 21.396], [2.256, 10.227, 16.301], [4.916, 1.62, 19.274], [3.772, 10.241, 19.818], [2.446, 1.561, 21.594], [7.698, 8.559, 21.593], [7.695, 5.06, 21.592], [9.692, 1.52, 19.145], [2.018, 3.226, 16.034], [9.3, 6.804, 19.516], [5.846, 0.34, 16.359], [7.374, 3.311, 23.41], [4.974, 1.551, 21.4], [2.81, 6.814, 17.671], [-0.277, 1.55, 21.398], [5.196, 4.95, 19.184], [3.658, 3.401, 19.783], [6.226, 1.558, 22.984], [5.225, 8.652, 19.32], [8.124, 6.874, 17.401], [-0.373, 4.863, 19.133], [2.428, 3.469, 17.975], [3.997, 10.357, 15.248], [3.561, 3.311, 21.887], [7.335, 10.097, 17.392], [2.123, 6.809, 23.408], [4.974, 8.557, 21.4], [8.939, 3.308, 19.819], [8.812, 10.31, 21.881], [6.226, 5.059, 22.985], [2.446, 8.559, 21.593], [-0.317, 3.311, 23.352], [3.561, 6.811, 21.884], [4.934, 10.31, 23.356], [-0.318, 10.31, 23.354], [1.51, 5.336, 18.491], [2.47, 10.092, 18.206], [5.272, 8.899, 14.487], [8.812, 6.81, 21.881], [7.887, 3.036, 12.408], [2.392, 7.095, 15.864], [7.998, 9.375, 14.238], [4.055, 4.343, 14.667], [2.901, 9.545, 13.837], [9.756, 3.018, 15.817], [0.133, 6.995, 11.622], [8.15, 10.815, 11.986], [6.995, 6.666, 10.762], [3.768, 1.724, 14.624], [2.062, 0.473, 12.083], [5.866, 3.854, 16.094], [7.026, 8.294, 16.259], [3.674, 7.336, 13.345], [0.528, 8.625, 15.314], [1.89, 5.814, 12.896], [1.879, 3.17, 13.44]]}, "run_times": ["melt and quench of 2 cells with the learned potential PET-MAD, 64 runs (161 atoms): 2,054 to 5,359 s each on 4 vCPUs (AMD EPYC, Intel Xeon).", "r²SCAN relaxation, 128 runs (161 atoms): 134 to 1,491 s each on 16 vCPUs (AMD EPYC, Intel Xeon).", "HSE06 single point, 4 runs (161 atoms): 350 to 534 s each on 16 vCPUs (AMD EPYC)."]}